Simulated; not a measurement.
{"formula": "Sr2CoO4", "space_group": "Cmce", "property": "relaxed structure and formation energy", "method": {"name": "r²SCAN+U (U = 2.3 eV on Co)", "program": "dft", "known_error": "On oxides and halides with a U in our tests, it missed measured formation enthalpies by 0.03 eV per atom and volumes by 1% on average. Its competing phases and elements may have used any of our builds. Put on one zero, their energies agreed within 0.13 meV per atom in nine of ten, but about one magnetic run in fifty ended in another state."}, "notes": ["A learned potential took the relaxation's first steps, and DFT finished it. No distortion of lower symmetry was looked for, except any that an order of spins or orbitals brings, so the crystal may be unstable against one.", "The hull is built from a list of measured and predicted phases of these elements, in the same method. Most of those were relaxed by a learned potential and then loosely by DFT, which in a few left the potential's cell as it was.", "The energies of the metals with a U, and of O₂, F₂ and Cl₂, each have a shift that is fitted to measured formation enthalpies.", "A label such as O1 counts that element's sites, in the structure's order.", "The formation energy is relative to fcc Sr (ferromagnetic in r²SCAN, unlike the real metal; the moments lower that metal by about 8 meV per Sr atom), Co's fitted energy and O₂'s fitted energy.", "In our tests on oxides, the gap in r²SCAN with a U missed measured ones by 0.5 eV on average, and was about as often too wide as too narrow.", "r²SCAN+U can choose the wrong magnetic order, or give one to a crystal that really has none."], "caution": "Some of these results are doubtful; see the notes after them.", "values": {"formation_energy_eV_per_atom": -2.284, "energy_above_hull_meV_per_atom": 0, "band_gap_eV": 0.78, "gap_is_direct": false, "least_direct_gap_eV": 0.91, "density_g_per_cm3": 5.39, "volume_Å3_per_atom": 13.13, "magnetic_order": "ferromagnetic", "kind_of_order_is_decided_in_this_method": false, "net_moment_μB_per_formula_unit": 3.0, "dimensions_of_bonding": 3, "is_polar": false, "nearest_neighbours_Å": {"Co–O": 1.76, "Sr–O": 2.47}, "neighbours": {"Sr": "9 O (1 at 2.47, 4 at 2.64 and 4 at 2.71 Å)", "Co": "6 O (2 at 1.76, 2 at 1.99 and 2 at 2.07 Å, the nearest two 180° apart) [CoO₆ octahedron, uneven bonds]", "O1": "1 Co at 1.99 Å and 5 Sr (1 at 2.47 and 4 at 2.71 Å)", "O2": "2 Co at 1.76 and 2.07 Å (180° apart) and 4 Sr at 2.64 Å"}, "shortest_distances_of_other_pairs_Å": {"Sr–Co": 3.26, "Sr–Sr": 3.63, "Co–Co": 3.83}, "lowest_mixture_of_other_formulas": [{"formula": "Sr6Co5O15", "space_group": "R3", "share_of_atoms": 0.743, "formation_energy_eV_per_atom": -2.112, "structure_is_from": "the Materials Project"}, {"formula": "SrO", "space_group": "Fm-3m", "share_of_atoms": 0.171, "formation_energy_eV_per_atom": -3.05, "structure_is_from": "the Materials Project"}, {"formula": "SrO2", "space_group": "C2/c", "share_of_atoms": 0.086, "formation_energy_eV_per_atom": -2.196, "structure_is_from": "OQMD"}], "energy_above_that_mixture_meV_per_atom": -5}, "structure": {"cell": {"a": 12.538, "b": 5.415, "c": 5.415}, "sites": [["Sr", "8d", 0.3552, 0, 0], ["Co", "4a", 0, 0, 0], ["O", "8d", 0.1585, 0, 0], ["O", "8f", 0, 0.2301, 0.2301]], "relaxed_in": "r²SCAN+U (U = 2.3 eV on Co)", "before_relaxation": {"source": "a calculated one from the Alexandria database", "space_group": "C2/m", "cell": {"a": 12.193, "b": 12.552, "c": 5.48, "beta": 115.99}, "sites": [["Sr", "4g", 0, 0.3556, 0], ["Sr", "4h", 0, 0.1415, 0.5], ["Sr", "8j", 0.2478, 0.3566, 0.744], ["Co", "2a", 0, 0, 0], ["Co", "2d", 0, 0.5, 0.5], ["Co", "4i", 0.2491, 0, 0.7492], ["O", "4g", 0, 0.1519, 0], ["O", "4h", 0, 0.3395, 0.5], ["O", "4i", 0.1201, 0, 0.3643], ["O", "4i", 0.1361, 0, 0.8752], ["O", "4i", 0.3685, 0, 0.6437], ["O", "4i", 0.3848, 0, 0.1574], ["O", "8j", 0.249, 0.3406, 0.2459]]}}, "notes_on_the_results": {"notes": ["The crystal's relaxation began in space group C2/m with 28 atoms in the primitive cell, and ended within 0.03 Å of the higher symmetry of space group Cmce.", "Through its 9 O, Sr shares faces with 5 Sr and 4 Co, edges with 4 Sr, and corners with 8 Sr and 1 Co. Through its 6 O, Co shares faces with 8 Sr, and corners with 2 Sr and 4 Co (Co–O–Co 180°).", "The SrO₂ in the mixture lies 9 meV per atom below a measured form, which is in space group I4/mmm (COD 1010114).", "Another structure of this formula, one from the Materials Project in space group C2/m, lies 5 meV per atom above the crystal, which counts as a tie, and has nearly the same volume.", "Another structure of this formula, one from the Materials Project in space group I4/mmm, lies 16 meV per atom above the crystal.", "The magnetic order is undecided, since the lowest states are too close to rank with confidence.", "Occupations of the d shells' natural orbitals, out of 1 for each spin, with U = 2.3 eV on Co: Co, majority 1.00 × 3, 0.96, 0.75 and minority 0.99, 0.46, 0.31, 0.27, 0.22.", "The electrons with a U may settle in several states, and this is the lowest that a search found in this cell.", "The band gap runs from the top of the valence bands at a point near k = (0.94, 0.37, 0) in the majority spin to the bottom of the conduction bands at Γ in the other. The least direct gap within one spin lies at the zone-boundary point k = (1, 0, 0). Here k is in the reciprocal axes of the conventional cell."]}, "run_times": {"relaxation_and_ground_state": ["The learned potential PET-OMat, first guess at the structure, which DFT may not use (28 atoms): 9 s on 4 vCPUs (AMD EPYC).", "r²SCAN+U single point, 18 runs (spin-polarised): from 11 s (14 atoms, 200 k-points) to 2.4 min (112 atoms, 32 k-points, light settings) on 16 vCPUs (AMD EPYC), summing to 11 min.", "r²SCAN+U single point, 3 runs (28 atoms, light settings): from 15 s (72 k-points) to 23 s (24 k-points, spin-polarised) on 4 vCPUs (AMD EPYC), summing to 55 s.", "r²SCAN+U search for the lowest filling of the orbitals, 2 runs (28 atoms, spin-polarised, light settings): 32 s (16 k-points) and 7.3 min (12 k-points) on 4 vCPUs (AMD EPYC).", "r²SCAN+U relaxation, 8 runs: from 28 s (28 atoms, 60 k-points, 8 steps) to 3.4 min (112 atoms, 12 k-points, spin-polarised, 9 steps) on 16 vCPUs (AMD EPYC), summing to 12 min.", "r²SCAN+U single point with band energies, 2 runs (14 atoms, 200 k-points, spin-polarised): 12 s (bands at 26 k-points) and 23 s (bands at 133 k-points) on 16 vCPUs (AMD EPYC).", "Together these used 7.0 vCPU-hours."]}}